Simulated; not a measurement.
{"formula": "YAgSe2", "space_group": "P2_12_12_1", "property": "point defect", "of": {"defect": "Br on Se's site", "site": ["Se", "4a", 0.2305, 0.5905, 0.7262]}, "method": {"name": "r²SCAN supercell at one k-point, searched from several starting structures in PBEsol, corrected for its size, and set against HSE06's band edges", "program": "VASP 6.6.1, with our DFT code for the band edges and the permittivity, and pydefect 0.10.1 for the correction"}, "notes": ["Charges from +1 to −1 were calculated, in a supercell of 64 atoms whose images lie 10.9 Å apart. There, at one mean-value k-point, away from Γ, VASP relaxed eleven defect structures with PBEsol, and then, with r²SCAN, the best at each charge that the defect held. A relaxation stops, often at its first step in the second functional, once it is predicted to gain under 4 meV more in the first or 8 meV in the second, and that gain is counted. One that runs out of steps may have up to 50 meV left. The size correction (after Kumagai and Oba) uses a static permittivity of 14.6 to 17.3 by axis. Of two sites it is on the one that is lowest at a charge of +1, by 0.03 eV in PBEsol. Its other charges were started only there, and on another site its levels may differ.", "Only the nearest neighbours are listed, so longer bonds may be left out.", "The remaining notes are on the crystal's structure and ground state.", "A real form can lie above another if it is made at high pressure or temperature. DFT can also misrank two forms, as r²SCAN puts rutile above anatase, and hcp Co above bcc.", "r²SCAN puts Cu's and Ag's filled d levels too high, so such a compound's gap is typically 0.6 to 1.1 eV too narrow, and can close."], "caution": "Some of these results are doubtful; see the notes after them.", "values": {"host_band_gap_eV": 2.06, "stable_charges": [1, 0], "transition_levels": [{"charges": "+1/0", "above_valence_band_eV": 2.0, "below_conduction_band_eV": 0.05, "kind": "shallow donor"}], "formation_energy_with_fermi_level_at_valence_band_top_eV": {"+1": -0.17, "0": 1.83}, "formation_energy_with_fermi_level_in_mid_gap_eV": 0.86, "growth_for_these_energies": {"favours_the_defect": "most", "chemical_potentials_from_elements_at_0_K_eV": {"Br": -1.26, "Se": -0.4}, "in_equilibrium_with": ["elemental Ag", "solid YSeBr from Alexandria"]}}, "structure": {"cell": {"a": 4.243, "b": 6.821, "c": 13.787}, "sites": [["Ag", "4a", 0.005, 0.2051, 0.3743], ["Y", "4a", 0.2302, 0.7055, 0.3725], ["Se", "4a", 0.2305, 0.5905, 0.7262], ["Se", "4a", 0.2349, 0.991, 0.5258]], "relaxed_in": "r²SCAN", "starting_structure": "a calculated one from the Materials Project"}, "ground_state": {"method": "r²SCAN", "program": "our DFT code", "energy_above_hull_meV_per_atom": 10, "magnetic_order": "none"}, "notes_on_the_results": {"notes": ["Aligned by the mean electrostatic potential, HSE06's valence-band top lies 0.33 eV below r²SCAN's, and its conduction-band bottom 0.16 eV above r²SCAN's, whose gap is 1.57 eV with the supercell's settings. Unless it is said below, a deep level stays put while those edges move, so its depth changes by that edge's shift.", "The level (+1/0) is shallow: no deeper state of its electron was found by a search that began in PBEsol, and a hydrogen-like model with a calculated band mass of 0.96 free-electron masses binds it by roughly 0.05 eV.", "At a charge of +1, it has 3 Y at 2.95 Å, where Se had 2 Ag at 2.71 Å and 3 Y at 2.87 Å (of which 2 Ag are now 3.71 to 4.05 Å away), and one Ag atom has moved 1.5 Å away from the defect's site.", "At a charge of −1 the extra electrons spread widely from each of the search's usual starting structures that settled in PBEsol, whose conduction band lies too low. So four distorted starting structures were relaxed again at a k-point where that band lies 0.08 eV higher. None gave a settled structure with those electrons localised in the gap. A DX centre isn't ruled out.", "Br₂ is taken as no richer than at 1000 K and 1 bar, and all else is at 0 K. With the Fermi level less than 0.17 eV above the valence-band top its energy is below zero, so it would form until it had pushed the Fermi level back.", "The remaining notes are on the crystal's structure and ground state.", "The crystal lies 10 meV per atom above another structure of this formula, one built by analogy with a form of YAgTe₂, in space group P-42_1m."], "on_the_method": {"known_error": "Twenty donors' levels were 0.15 eV from measured ones on average, but the seven deeper than 0.1 eV were 0.4 off and the worst 1.4; formation energies were 0.5 eV off for Schottky and Frenkel pairs, nearly all in halides, and a like calculation of neutral oxygen vacancies was 0.8 eV off."}}, "run_times": {"this_property": ["Our DFT code, r²SCAN single point (16 atoms, 24 k-points): 18 s on 4 vCPUs (AMD EPYC).", "Our DFT code, HSE06 single point with band energies (16 atoms, 24 k-points, bands at 2 k-points): 3.4 min on 16 vCPUs (AMD EPYC).", "Our DFT code, r²SCAN single point with band energies (16 atoms, 64 k-points, bands at 4 k-points): 32 s on 4 vCPUs (AMD EPYC).", "Our DFT code, r²SCAN DFPT Γ-point phonons, permittivity and Born charges with their ground state (16 atoms, 48 k-points, further k-points of its own for the field's response): 3.0 min on 16 vCPUs (AMD EPYC).", "pydefect, finite-size charge corrections, 10 runs: 2 to 3 s each on 4 vCPUs (AMD EPYC), summing to 25 s.", "Its runs, timed or not, include those on the perfect crystal, and any on an element, but not those behind its hull of competing phases."]}}